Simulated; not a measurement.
{"material": "I4₁/amd Mo₂N(001) on Fm-3m Au(100)", "family": "joints between two conductors", "design": {"substrate": "Au", "film": "Mo2N", "fit": 1}, "method": "One abrupt interface between two stoichiometric slabs in vacuum, at 0 K, with the film strained to the substrate. Indices are on the axes of each space group's standard setting. Each crystal was relaxed beforehand in r²SCAN+rVV10 in VASP. The learned potential PET-MAD ranked its faces and endings, and with D3 chose the arrangement, and but for magnetic metals and some other magnets set the film's thinning and inner displacements and each slab's far face, which DFT holds as they are. r²SCAN+rVV10 in our DFT code (PAW, 480 eV, dipole correction) relaxed up to 6 Å on each side of the interface, and the same atoms of each slab alone, for up to three pairs of endings. The values are those of the pair with the highest work of separation less the cost of its two cuts, which is the potential's less what the bare slabs gain in DFT.", "check_against_measurements": {"summary": "The works were compared with published values for 30 pairs. The 6 pairs of solid elements, whose values rest on estimated surface energies, were 0.27 J/m² off (root mean square), but the 24 of a metal on a carbide, nitride or boride, mostly measured as liquid drops and then raised by 28% (the median by which the solid metals' calculated surface energies exceed their liquids' measured surface tensions), were 1.3 J/m² too high on average, and their differences hardly beat predicting none (1.15 against 1.26 J/m²). The work functions of 41 faces, nearly all of elements, were 0.31 eV off, and 0.11 eV too low on average. Works between other compounds, and the distance, are unchecked. About a fifth of the library was added after this comparison: most of its magnets, ordered alloys and semimetals, every crystal of over 24 atoms, and those with Pr, Nd or a noble gas.", "properties": {"work of separation": {"bar": "missed, with an error in a change of 1.18 J/m², against a bar of 0.45 and 1.44 for predicting no change", "least_change_taken_as_resolved": "1.45 J/m²"}, "contact potential": {"bar": "missed, with an error in a change of 0.41 eV, against a bar of 0.30 and 0.82 for predicting no change", "least_change_taken_as_resolved": "0.45 eV"}}}, "warnings": ["Nothing tests how far the two crystals would react in time, or whether this interface could be grown. Other faces, endings or oxygen contents can give very different values."], "substrate": {"formula": "Au", "space_group": "Fm-3m", "lattice_lengths_A": [4.112, 4.112, 4.112], "face": "(100)", "cells_in_the_ending": 1, "outer_planes_before_relaxing": "Au, Au at 2.1 Å", "bare_work_function_eV": 5.2}, "film": {"formula": "Mo2N", "space_group": "I4_1/amd", "lattice_lengths_A": [4.255, 4.255, 7.913], "face": "(001)", "cells_in_the_ending": 1, "outer_planes_before_relaxing": "Mo₂N, Mo₂N at 2.1 Å", "on_the_relaxed_bare_face": "each element's outermost atom lies at a depth of 0.0 Å for N and 0.4 Å for Mo", "note": "The lattice lengths are the unstrained crystal's, and the bare levels the strained film's.", "bare_work_function_eV": 3.8}, "fit": "1 cell of Mo₂N(001) on 2 of Au(100), with [010] along [001], in 16.9 Å² and 30 atoms; the film is strained by −3.4% and −3.4% in the plane and +5.0% along its normal", "values": {"work_of_separation_J_per_m2": 2.85, "shortest_distance_across_A": 2.42, "contact_potential_eV": -1.4}, "standard_errors": {}, "definitions": {"work_of_separation_J_per_m2": "The energy to part the interface into two relaxed slabs, with the film still strained.", "shortest_distance_across_A": "The shortest distance between an atom of the substrate and one of the film.", "contact_potential_eV": "The film's work function less the substrate's, on the bare faces that join."}, "search": ["the learned potential PET-MAD, with D3's dispersion, relaxed 32 placings, and has a work of separation of 2.95 J/m² for this one", "Mo₂N ends, before relaxing and in one cell of its face, in Mo₂N, Mo₂N at 2.1 Å"], "other_endings": [], "bonding": "shortest distance across 2.42 Å (N–Au, the film's atom first); contacts within 1.17 times their covalent radii and 0.7 Å of both atoms' shortest: Mo–Au 23.7 per nm² at 2.93–2.94 Å", "structure": {"cell_A": [[2.907, 2.907, 0.0], [-2.907, 2.907, 0.0], [0.0, 0.0, 38.4]], "symbols": "Au Au Au Au Au Au Au Au Au Au Au Au Mo N Mo Mo N Mo Mo N Mo Mo N Mo Mo N Mo Mo N Mo", "substrate_atoms": 12, "positions_from_the_learned_potential_A": [[-1.45, 4.35, 7.6], [0.0, 5.81, 9.64], [-1.45, 4.36, 11.71], [0.01, 0.01, 13.78], [1.46, 1.47, 15.83], [0.01, 0.01, 17.71], [1.46, 4.35, 7.6], [0.0, 2.9, 9.64], [-1.45, 1.46, 11.71], [0.0, 2.92, 13.75], [-1.45, 1.46, 15.83], [-0.0, 2.92, 18.2], [2.84, 2.96, 30.43], [1.38, 4.41, 30.8], [0.0, 2.89, 30.43], [1.42, 1.47, 28.66], [2.87, 2.93, 28.39], [1.41, 4.39, 28.53], [-0.04, 2.93, 26.41], [1.41, 1.48, 26.51], [2.88, 2.92, 26.26], [1.43, 4.37, 24.51], [-0.04, 2.93, 24.25], [1.42, 1.47, 24.42], [2.87, 2.92, 22.2], [1.42, 4.38, 22.38], [-0.04, 2.93, 22.12], [-1.47, 4.34, 20.28], [2.84, 2.94, 20.12], [-1.5, 1.51, 20.3]], "relaxed_positions_A": [[-1.45, 4.35, 7.6], [0.0, 5.81, 9.64], [-1.45, 4.36, 11.71], [0.0, 0.01, 13.74], [1.45, 1.46, 15.75], [-0.0, 0.01, 17.64], [1.46, 4.35, 7.6], [0.0, 2.9, 9.64], [-1.45, 1.46, 11.71], [0.0, 2.91, 13.72], [-1.45, 1.46, 15.74], [-0.01, 2.92, 18.09], [2.86, 2.95, 30.32], [1.4, 4.4, 30.68], [0.02, 2.88, 30.32], [1.44, 1.46, 28.55], [2.89, 2.92, 28.28], [1.43, 4.37, 28.42], [-0.02, 2.92, 26.3], [1.43, 1.47, 26.4], [2.9, 2.91, 26.15], [1.44, 4.37, 24.42], [-0.02, 2.92, 24.13], [1.44, 1.46, 24.29], [2.89, 2.92, 22.13], [1.44, 4.37, 22.29], [-0.01, 2.91, 21.98], [-1.47, 4.37, 20.18], [2.89, 2.92, 20.07], [-1.47, 1.47, 20.17]], "largest_force_eV_per_A": 0.046}, "run_times": ["structure search with the learned potential PET-MAD and D3 (30 atoms): 89 s on 16 vCPUs (Intel Xeon).", "r²SCAN+rVV10 relaxation of a slab in our DFT code, 3 runs (12 to 30 atoms): 17 to 80 s each on 16 vCPUs (AMD EPYC, Intel Xeon).", "r²SCAN+rVV10 single point of a slab in our DFT code, 3 runs (12 to 30 atoms): 10 to 52 s each on 16 vCPUs (AMD EPYC, Intel Xeon)."]}